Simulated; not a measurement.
{"material": "amorphous Al₅₇Zn₃₇Si₆ oxide", "nominal_atomic_percent": {"Al": 24.31, "O": 57.36, "Si": 2.56, "Zn": 15.78}, "how_its_cells_were_made": "The learned potential PET-MAD-S 1.6 cooled 6 melts of about 99 atoms (starting temperature 3100 to 3500 K) at 68 to 76 K/ps, with its pressure corrected to DFT's, to 45% of their starting temperature, and then to 300 K in a few ps. VASP, in r²SCAN+rVV10 without spin, then relaxed each glass's atoms and volume at 0 K. Springs kept the hot anions from pairing. So fast a quench leaves more disorder than a real glass has, and the composition may really crystallise or unmix.", "cell": "Number 2 of 6. One cell's values scatter about the glass's.", "atoms_in_the_cell": {"Al": 24, "O": 56, "Si": 2, "Zn": 16}, "structure": {"method": "A learned potential's quench, last relaxed in r²SCAN+rVV10 by our DFT code.", "cubic_cell_side_angstrom": 10.528, "positions_angstrom": {"Al": [[9.44, 8.23, 2.49], [6.19, 5.3, 6.71], [5.86, 2.11, 9.78], [2.8, 0.42, 10.32], [10.15, 7.06, 9.58], [5.96, 2.93, 4.86], [5.71, 9.86, 9.85], [3.75, 3.49, 2.98], [7.62, 5.98, 2.29], [4.85, 1.34, 1.78], [1.64, 2.58, 1.14], [1.78, 6.06, 7.74], [8.49, 4.46, 4.78], [3.05, 6.4, 3.16], [8.78, 2.15, 8.78], [7.18, 2.89, 2.29], [3.28, 8.53, 8.81], [6.8, 0.71, 7.01], [7.65, 8.05, 10.51], [10.46, 8.38, 6.87], [10.04, 1.15, 6.22], [0.18, 5.24, 2.27], [6.05, 8.36, 7.34], [3.54, 4.91, 5.35]], "O": [[2.15, 5.03, 6.37], [0.61, 1.73, 2.21], [3.29, 2.29, 1.79], [2.48, 7.06, 8.97], [4.43, 8.67, 10.13], [6.66, 7.22, 1.36], [7.51, 4.43, 1.47], [1.78, 1.85, 10.1], [6.5, 6.98, 6.41], [7.55, 5.77, 4.03], [6.26, 2.07, 1.01], [0.1, 5.99, 8.25], [9.8, 3.87, 3.09], [0.46, 8.81, 3.05], [10.11, 4.59, 5.53], [5.11, 10.45, 2.91], [7.33, 2.99, 9.29], [7.53, 3.11, 4.12], [2.46, 4.54, 8.8], [3.07, 9.77, 4.67], [1.33, 6.0, 3.38], [9.79, 3.57, 8.94], [5.01, 5.33, 7.99], [4.15, 5.42, 10.49], [4.55, 0.67, 0.05], [0.71, 6.89, 0.46], [9.36, 6.44, 2.27], [7.72, 4.47, 6.5], [9.45, 0.84, 9.72], [2.24, 9.96, 8.97], [8.03, 8.66, 3.46], [5.3, 2.62, 3.22], [5.74, 1.56, 5.88], [6.9, 9.77, 0.62], [10.02, 1.61, 4.54], [0.72, 2.17, 6.96], [8.55, 1.67, 2.21], [1.21, 4.29, 1.15], [8.49, 6.52, 9.94], [3.32, 7.71, 2.05], [6.75, 8.54, 8.97], [10.13, 8.56, 8.59], [4.03, 5.11, 2.62], [4.29, 8.61, 7.37], [2.85, 3.49, 4.47], [6.5, 9.68, 6.24], [6.19, 0.67, 8.69], [5.21, 4.36, 5.53], [2.27, 10.13, 1.23], [1.49, 7.56, 6.53], [3.67, 6.6, 4.79], [4.53, 3.05, 9.25], [9.17, 8.78, 0.81], [8.49, 1.35, 7.14], [9.52, 7.43, 5.78], [0.1, 10.02, 6.19]], "Si": [[9.88, 2.22, 3.04], [4.12, 4.57, 9.1]], "Zn": [[8.64, 0.24, 0.82], [3.35, 9.56, 2.71], [1.45, 8.42, 1.31], [7.77, 7.51, 5.02], [0.49, 6.34, 5.11], [3.21, 8.15, 5.82], [8.12, 4.59, 10.1], [4.74, 7.06, 0.74], [1.05, 9.83, 4.5], [1.19, 3.43, 5.55], [4.92, 10.49, 5.03], [9.42, 4.78, 7.41], [0.33, 10.25, 9.17], [6.56, 9.23, 2.46], [1.18, 3.02, 8.65], [2.18, 5.68, 0.04]]}}, "density": {"method": "The volume that VASP's r²SCAN+rVV10 gave after the learned potential's quench.", "known_error": "It was 4% from the measured density (root mean square) in 45 oxide glasses and dense films.", "g_per_cm3": 3.77}, "thermal_conductivity": {"method": "Calculated by the harmonic theory of Allen and Feldman, in r²SCAN+rVV10 without spin, by our plane-wave PAW DFT code. That relaxed the cell's atoms again at its volume, to 0.003 eV/Å, and found its force constants by perturbation theory, at 500 eV and Γ. They were interpolated to 4×4×4 wavevectors, with the long-ranged forces of the Born charges. A mode's diffusivity sums its couplings to the others by the heat flux, and we gave that sum's delta function a Gaussian's standard deviation of 1.4 meV, which is four spacings of the lower half of the modes. The modes have Bose–Einstein statistics, and the structure is frozen at every temperature. Anharmonicity, the long free paths of sound waves, any electrons' heat and a film's interfaces are left out.", "known_error": "It usually reads low, and it failed its check on films. For about 55 bulk oxide glasses at room temperature, it gave a median 0.8 of the measured value, and 0.65 to 1.1 for eight in ten. About a quarter of those were measured as diffusivities, which we multiplied by our own heat capacities. For 19 oxide and nitride films the median was 0.8 too, but that range was 0.5 to 1.6, and it predicted the changes between one laboratory's films no better than assuming none. In–Zn and In–Ga–Zn oxides read 0.45 to 0.75, and no oxide of Hf or Zr could be checked. Other temperatures are nearly unchecked, and the cold values can be much lower still, as Si₃N₄'s was at 100 K.", "at_300_k_w_per_m_k": 0.938, "along_x_y_and_z_at_300_k_w_per_m_k": [0.943, 0.934, 0.938], "by_temperature_w_per_m_k": {"100 K": 0.446, "150 K": 0.633, "200 K": 0.768, "250 K": 0.866, "300 K": 0.938, "400 K": 1.03, "500 K": 1.08, "600 K": 1.12}}, "dielectric_response": {"method": "Perturbation theory in r²SCAN+rVV10 by our DFT code, on a shifted 2×2×2 mesh, with the ions' part from the harmonic modes at Γ. One soft mode can dominate that part in a cell.", "known_error": "These weren't themselves checked against measurements. In 356 oxide cells both constants were a median 2% above those of a method in VASP, whose static constant erred by about 25% against measured oxides. That one was 1.6 to 1.8 times too high for five of nine films with much La or Zr, and only 0.4 to 0.6 of the four highest measured constants, those of Nb₂O₅, SrTa₂O₆, LaLuO₃ and a bismuth borate.", "electronic_dielectric_constant": 3.0, "static_dielectric_constant": 9.38, "mean_born_charges_e": {"Al": 2.69, "O": -1.85, "Si": 3.21, "Zn": 2.03}}, "run_times": ["r²SCAN+rVV10 relaxation, perturbation theory with a field and Allen–Feldman sums in our DFT code (98 atoms): 519 s on 16 vCPUs (AMD EPYC)."]}